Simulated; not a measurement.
{"material": "amorphous Al₇₇Ge₁₃B₁₀ oxide", "nominal_atomic_percent": {"Al": 30.02, "B": 3.9, "Ge": 5.07, "O": 61.01}, "how_its_cells_were_made": "The learned potential PET-MAD-S 1.6 cooled 6 melts of about 100 atoms (starting temperature 3100 to 3500 K) at 84 to 98 K/ps, with its pressure corrected to DFT's, to 45% of their starting temperature, and then to 300 K in a few ps. VASP, in r²SCAN+rVV10 without spin, then relaxed each glass's atoms and volume at 0 K. Springs kept the hot anions from pairing. So fast a quench leaves more disorder than a real glass has, and the composition may really crystallise or unmix.", "cell": "Number 1 of 6. One cell's values scatter about the glass's.", "atoms_in_the_cell": {"Al": 30, "B": 4, "Ge": 5, "O": 61}, "structure": {"method": "A learned potential's quench, last relaxed in r²SCAN+rVV10 by our DFT code.", "cubic_cell_side_angstrom": 10.155, "positions_angstrom": {"Al": [[0.54, 5.13, 3.35], [9.84, 5.04, 6.32], [4.34, 6.44, 1.15], [5.16, 3.71, 3.54], [0.83, 2.32, 4.68], [2.36, 1.41, 9.85], [6.46, 4.52, 1.13], [4.57, 2.84, 9.19], [7.91, 0.36, 1.14], [7.22, 4.44, 8.54], [3.37, 5.75, 4.74], [3.34, 9.08, 1.3], [6.23, 0.31, 8.54], [5.78, 9.92, 2.65], [2.06, 7.32, 6.75], [3.57, 1.3, 3.73], [5.32, 4.78, 6.69], [1.68, 6.38, 9.93], [0.15, 8.34, 1.25], [6.4, 7.54, 7.73], [9.91, 7.74, 5.27], [7.26, 7.39, 1.64], [2.1, 7.42, 3.04], [8.59, 0.43, 5.89], [6.97, 8.05, 4.76], [2.56, 3.89, 7.2], [7.95, 2.31, 3.13], [0.65, 0.56, 2.52], [3.6, 8.57, 8.74], [4.29, 8.69, 5.4]], "B": [[8.3, 5.91, 3.85], [9.03, 5.89, 0.15], [10.1, 4.29, 8.63], [0.72, 10.05, 6.55]], "Ge": [[10.1, 2.79, 0.98], [6.24, 1.91, 5.99], [3.1, 1.18, 6.7], [2.96, 4.01, 1.7], [9.01, 9.06, 8.74]], "O": [[9.75, 2.03, 3.22], [9.35, 9.71, 1.94], [8.08, 7.72, 8.17], [7.4, 6.93, 3.39], [5.44, 1.37, 9.59], [0.37, 4.1, 4.89], [2.97, 9.93, 9.88], [1.02, 8.85, 5.84], [4.01, 7.8, 0.1], [4.94, 4.92, 4.9], [7.14, 0.62, 6.97], [4.2, 4.06, 7.82], [8.95, 5.14, 2.96], [4.13, 0.23, 2.34], [8.46, 2.23, 1.15], [8.06, 4.94, 0.09], [2.38, 5.42, 3.31], [8.85, 7.06, 0.9], [3.53, 3.02, 3.11], [8.51, 5.98, 5.21], [2.18, 7.27, 8.55], [5.99, 3.85, 9.73], [6.13, 6.31, 0.97], [9.57, 9.9, 7.33], [6.96, 1.0, 2.53], [2.98, 5.35, 0.42], [2.82, 5.55, 6.36], [0.03, 5.62, 9.58], [3.76, 7.6, 2.39], [4.85, 1.3, 7.06], [7.77, 1.8, 4.93], [1.65, 9.15, 2.21], [3.32, 2.76, 0.47], [8.87, 4.45, 7.81], [6.73, 9.0, 1.48], [7.86, 0.04, 9.52], [3.55, 0.19, 5.18], [1.24, 6.95, 1.37], [6.56, 3.48, 6.83], [5.69, 9.1, 4.18], [0.22, 8.78, 9.72], [8.48, 8.88, 5.12], [1.75, 0.3, 7.4], [5.21, 2.16, 4.52], [1.81, 1.28, 3.61], [0.1, 3.16, 9.45], [1.01, 1.36, 0.9], [5.86, 7.63, 6.04], [4.69, 4.77, 2.03], [3.07, 7.5, 4.73], [6.26, 5.79, 7.82], [1.0, 3.97, 1.88], [2.85, 2.21, 8.34], [6.78, 3.68, 2.74], [3.52, 8.43, 6.98], [2.4, 2.64, 5.85], [0.13, 0.99, 5.65], [0.46, 7.03, 3.78], [0.38, 6.63, 6.5], [0.94, 4.37, 7.64], [5.51, 8.85, 8.48]]}}, "density": {"method": "The volume that VASP's r²SCAN+rVV10 gave after the learned potential's quench.", "known_error": "It was 4% from the measured density (root mean square) in 45 oxide glasses and dense films.", "g_per_cm3": 3.48}, "thermal_conductivity": {"method": "Calculated by the harmonic theory of Allen and Feldman, in r²SCAN+rVV10 without spin, by our plane-wave PAW DFT code. That relaxed the cell's atoms again at its volume, to 0.003 eV/Å, and found its force constants by perturbation theory, at 500 eV and Γ. They were interpolated to 4×4×4 wavevectors, with the long-ranged forces of the Born charges. A mode's diffusivity sums its couplings to the others by the heat flux, and we gave that sum's delta function a Gaussian's standard deviation of 1.6 meV, which is four spacings of the lower half of the modes. The modes have Bose–Einstein statistics, and the structure is frozen at every temperature. Anharmonicity, the long free paths of sound waves, any electrons' heat and a film's interfaces are left out.", "known_error": "It usually reads low, and it failed its check on films. For about 55 bulk oxide glasses at room temperature, it gave a median 0.8 of the measured value, and 0.65 to 1.1 for eight in ten. About a quarter of those were measured as diffusivities, which we multiplied by our own heat capacities. For 19 oxide and nitride films the median was 0.8 too, but that range was 0.5 to 1.6, and it predicted the changes between one laboratory's films no better than assuming none. In–Zn and In–Ga–Zn oxides read 0.45 to 0.75, and no oxide of Hf or Zr could be checked. Other temperatures are nearly unchecked, and the cold values can be much lower still, as Si₃N₄'s was at 100 K.", "cautions": ["Some of these results are doubtful; see the notes after them."], "at_300_k_w_per_m_k": 1.33, "along_x_y_and_z_at_300_k_w_per_m_k": [1.45, 1.26, 1.27], "by_temperature_w_per_m_k": {"100 K": 0.513, "150 K": 0.808, "200 K": 1.04, "250 K": 1.21, "300 K": 1.33, "400 K": 1.49, "500 K": 1.58, "600 K": 1.64}, "notes_on_the_results": {"cautions": ["In this cell, halving or doubling the Gaussian changes the value at 100 K by 11%."]}}, "dielectric_response": {"method": "Perturbation theory in r²SCAN+rVV10 by our DFT code, on a shifted 2×2×2 mesh, with the ions' part from the harmonic modes at Γ. One soft mode can dominate that part in a cell.", "known_error": "These weren't themselves checked against measurements. In 356 oxide cells both constants were a median 2% above those of a method in VASP, whose static constant erred by about 25% against measured oxides. That one was 1.6 to 1.8 times too high for five of nine films with much La or Zr, and only 0.4 to 0.6 of the four highest measured constants, those of Nb₂O₅, SrTa₂O₆, LaLuO₃ and a bismuth borate.", "electronic_dielectric_constant": 2.92, "static_dielectric_constant": 8.64, "mean_born_charges_e": {"Al": 2.83, "B": 2.36, "Ge": 3.49, "O": -1.83}}, "run_times": ["r²SCAN+rVV10 relaxation, perturbation theory with a field and Allen–Feldman sums in our DFT code (100 atoms): 365 s on 16 vCPUs (AMD EPYC)."]}